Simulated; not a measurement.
{"series": "the N 1s line of N that is bonded to four Ta and one Hf at an interface, from that of the TaN electrode there, by the stack", "what_changes": "the stack, and the atom's own place and strain", "about": "These values are gathered from the members' own records, and the series may have further members that aren't given here. A pair of members is compared in the methods that have both. The methods disagree on it if two put it in opposite orders, each by more than any stated margin, and it's otherwise too close to tell if one is within that margin. Signs are counted likewise. A percentage is null where the mean size is within the margin. Agreement between methods doesn't show that they're right.", "quantities": [{"quantity": "its shift, in eV", "methods_and_checks": ["XPS binding energies by ΔSCF in VASP 6.6.1, with plane waves to 420 eV and PAW potentials, in the meta-GGA r²SCAN, the meta-GGA LAK and the GGA PBEsol, each self-consistent. A binding energy is the total energy with one core electron taken from one atom, less the ground state's, with the atoms held. The valence electrons relax about the hole. The hole is spherical and has no spin, and the other core electrons are frozen, so there are no multiplets, spin–orbit splittings, satellites or widths. The structures were relaxed beforehand in our DFT code's r²SCAN. The runs have the one k-point (¼, ¼, 0), 0.2 eV of Gaussian smearing and no spin. The electron goes to the Fermi level, so the cell stays neutral. The hole's periodic images are removed by this study's own model of a Gaussian charge between grounded plates, with the oxide's calculated optical permittivity. The metal's electrons screen the hole, partly on its own atom, whose gain is counted in the bands within about 1 eV of the Fermi level. Holes are made only in the metal and within about 5.5 Å of it, since in so small a cell a further one and its images can pull the oxide's conduction band down to the Fermi level. Each binding energy is calculated as a difference from the same line in a gas, and put on an absolute scale by the measured N 1s at 405.56 eV in NH₃ (as given in Huang, J. Chem. Theory Comput., 20, 7990, 2024). A shift uses no measured value. Against measurements, this study's HSE06 values (r²SCAN's at metals) were off on average by 0.32 eV (28.4%) in 55 shifts of atoms at interfaces or defects (with the right sign in 50 of the 51 of 0.3 eV or more), 0.33 eV (12.1%) in 16 shifts between layers (with the right sign in 16 of the 16 of 0.3 eV or more) and 0.42 eV (42% of a typical shift of 1 eV) in 38 lines counted from another element's or from a metal's Fermi level. Our marks are 25% with nine right signs in ten for each of the first two groups, and 0.5 eV for the third. By those, the first misses. Without GeO₂'s values, whose miss led us to change Ge's PAW file, the first group was 0.29 eV (26.6%) off, and the first misses. 49 more measured values have no calculated one. A measured peak's assignment to a bonding is itself often inferred, and some were measured on another shell, as Ga's and Ge's 3d. As a test of the frozen core, HSE06's shifts between gas molecules were set against all-electron ΔSCF in PySCF: N 1s was, on average over 5 shifts, 0.07 eV (2%) off. Each value is one atom's, in one small model, and atoms of one bonding differ by a few tenths of an eV in a glass. The core is frozen but for the hole."], "members": [{"member": "N111 in a stack of monoclinic HfO₂(001) between TaN(001) electrodes, in the electrode's outer plane at interface 1", "note": "The electrode has drawn O outwards, so that the oxide's outer layers are rebuilt and have O vacancies of their own. ", "r²SCAN": -0.31, "LAK": -0.32, "PBEsol": -0.32}, {"member": "N17 in a stack of amorphous HfO₂ between TaN(001) electrodes, 0.7 Å outside the electrode's outer plane at interface 2", "r²SCAN": -0.69, "LAK": -0.73, "PBEsol": -0.65}], "agreement": {"margin": 0.1, "all methods": {"on_each_member's_sign": {"agree": 2, "disagree": 0}, "on_each_pair's_order": {"agree": 1, "disagree": 0}}, "LAK against r²SCAN": {"on_each_member's_sign": {"agree": 2, "disagree": 0}, "on_each_pair's_order": {"agree": 1, "disagree": 0}, "mean_difference": -0.025, "mean_absolute_difference_as_percent_of_the_mean_size": 5.0, "mean_absolute_difference_in_changes_between_members_as_percent_of_their_mean_size": 7.9}, "PBEsol against r²SCAN": {"on_each_member's_sign": {"agree": 2, "disagree": 0}, "on_each_pair's_order": {"agree": 1, "disagree": 0}, "mean_difference": 0.015, "mean_absolute_difference_as_percent_of_the_mean_size": 5.0, "mean_absolute_difference_in_changes_between_members_as_percent_of_their_mean_size": 13.2}}}]}